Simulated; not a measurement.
{"formula": "Sr3ReO6", "space_group": "P2_1/c", "property": "relaxed structure and formation energy", "method": {"name": "r²SCAN", "program": "dft", "known_error": "On oxides and halides in our tests, it missed measured formation enthalpies by 0.07 eV per atom and volumes by 1% on average. Its competing phases and elements may have used any of our builds. Put on one zero, their energies agreed within 0.13 meV per atom in nine of ten, but about one magnetic run in fifty ended in another state."}, "notes": ["A learned potential took the relaxation's first steps, and DFT finished it. No distortion of lower symmetry was looked for, except any that an order of spins or orbitals brings, so the crystal may be unstable against one.", "The hull is built from a list of measured and predicted phases of these elements, in the same method. Most of those were relaxed by a learned potential and then loosely by DFT, which in a few left the potential's cell as it was.", "In our tests the cohesive energies of 22 transition metals missed by 0.4 eV per atom on average, and a compound carries its elements' errors in proportion.", "A label such as Sr1 counts that element's sites, in the structure's order.", "The formation energy is relative to fcc Sr (ferromagnetic in r²SCAN, unlike the real metal; the moments lower that metal by about 8 meV per Sr atom), hcp Re and O₂ molecules.", "Our list of phases has no other structure of this formula, so none was compared.", "Without a U, r²SCAN can turn an insulating oxide or halide with moments into a metal.", "The magnetic orders were compared without spin–orbit coupling, which is strong on Re, and can change which is lowest.", "r²SCAN can give a metal moments that are too large, or that the real one lacks, and can choose the wrong order."], "caution": "Some of these results are doubtful; see the notes after them.", "structure": {"cell": {"a": 5.796, "b": 6.054, "c": 10.125, "beta": 124.32}, "sites": [["Sr", "2a", 0, 0, 0], ["Sr", "4e", 0.2604, 0.053, 0.7483], ["Re", "2d", 0.5, 0, 0.5], ["O", "4e", 0.1828, 0.0435, 0.2815], ["O", "4e", 0.2721, 0.6685, 0.0407], ["O", "4e", 0.3953, 0.2329, 0.0625]], "relaxed_in": "r²SCAN", "before_relaxation": {"source": "a calculated one from the Open Quantum Materials Database", "space_group": "P2_1/c", "cell": {"a": 5.775, "b": 6.056, "c": 10.11, "beta": 124.81}, "sites": [["Sr", "2a", 0, 0, 0], ["Sr", "4e", 0.2625, 0.0563, 0.747], ["Re", "2d", 0.5, 0, 0.5], ["O", "4e", 0.1768, 0.0427, 0.2801], ["O", "4e", 0.2718, 0.6726, 0.0461], ["O", "4e", 0.3973, 0.2325, 0.0625]]}}, "values": {"formation_energy_eV_per_atom": -2.682, "energy_above_hull_meV_per_atom": 24, "cohesive_energy_eV_per_atom": 5.68, "band_gap_eV": 0.0, "states_at_fermi_level_per_eV_per_atom": 0.09, "unenhanced_sommerfeld_coefficient_mJ_per_K2_per_mol_of_atoms": 0.21, "density_g_per_cm3": 6.17, "volume_Å3_per_atom": 14.67, "magnetic_order": "ferromagnetic", "kind_of_order_is_decided_in_this_method": false, "net_moment_μB_per_formula_unit": 1.0, "formation_energy_with_spin_orbit_eV_per_atom": -2.679, "band_gap_with_spin_orbit_eV": 0.0, "states_at_fermi_level_with_spin_orbit_per_eV_per_atom": null, "dimensions_of_bonding": 3, "is_polar": false, "nearest_neighbours_Å": {"Re–O": 1.89, "Sr–O": 2.43}, "neighbours": {"Sr1": "6 O (2 at 2.43, 2 at 2.44 and 2 at 2.45 Å) [SrO₆ octahedron, angles 85 to 95°]", "Sr2": "8 O at 2.48 to 3.02 Å [1 more O at 3.46 Å]", "Re": "6 O (2 at 1.89, 2 at 1.94 and 2 at 1.95 Å) [ReO₆ octahedron]", "O1": "1 Re at 1.94 Å and 3 Sr (1 at 2.43, 1 at 2.48 and 1 at 2.54 Å)", "O2": "1 Re at 1.89 Å and 4 Sr (2 at 2.44 to 2.53 and 2 at 2.87 to 2.90 Å)", "O3": "1 Re at 1.95 Å and 4 Sr at 2.45 to 3.02 Å"}, "shortest_distances_of_other_pairs_Å": {"Sr–Sr": 3.41, "Sr–Re": 3.43}, "lowest_mixture_of_other_formulas": [{"formula": "Sr11Re4O24", "space_group": "I4_1/a", "share_of_atoms": 0.9, "formation_energy_eV_per_atom": -2.702, "structure_is_from": "the Materials Project"}, {"formula": "SrO", "space_group": "Fm-3m", "share_of_atoms": 0.092, "formation_energy_eV_per_atom": -2.976, "structure_is_from": "the Materials Project"}, {"formula": "Re", "share_of_atoms": 0.008}], "energy_above_that_mixture_meV_per_atom": 24}, "notes_on_the_results": {"notes": ["The values with spin–orbit coupling rest on a further run, with no atom moved and the spins started along c. All the others leave it out. The states vary steeply with energy near the Fermi level, so their average can be far from the density at that level itself.", "The states at the Fermi level are averaged over about 0.1 eV. Its bands overlap so little that this average may be what gives it most of them, so they and the Sommerfeld coefficient are only rough.", "Another state ties with parallel spins, which are shown by convention.", "Through its 6 O, Sr1 shares faces with 2 Sr, edges with 4 Sr, and corners with 2 Sr (Sr–O–Sr 105°) and 6 Re. Through its 8 O, Sr2 shares faces with 1 Sr and 1 Re, edges with 6 Sr and 2 Re, and corners with 7 Sr and 1 Re. Through its 6 O, Re shares faces with 2 Sr, edges with 4 Sr, and corners with 8 Sr.", "The relaxed crystal is itself among the listed phases, one built by analogy with a form of Ca₃ReO₆.", "The magnetic order is undecided, since the lowest states are too close to rank with confidence.", "The gap depends on the order: in r²SCAN and on the same k-points, another state, with opposed spins and no net moment, has a gap of 0.21 eV.", "Any gap is under 0.05 eV, as the valence and conduction bands touch or nearly do. They are at most 0.01 eV apart.", "With spin–orbit coupling it has no gap, as the valence and conduction bands, of both spins together, overlap by at least 0.04 eV."]}, "run_times": {"relaxation_and_ground_state": ["The learned potential PET-MAD, first guess at the structure, which DFT may not use (20 atoms): 9 s on 4 vCPUs (AMD EPYC).", "r²SCAN single point, 2 runs (20 atoms): 12 s (72 k-points, light settings) and 19 s (36 k-points, spin-polarised) on 4 vCPUs (Intel Xeon).", "r²SCAN single point, 15 runs (spin-polarised): from 8 s (20 atoms, 64 k-points, light settings) to 3.6 min (40 atoms, 144 k-points) on 16 vCPUs (Intel Xeon), summing to 13 min.", "r²SCAN relaxation, 2 runs (spin-polarised): 39 s (20 atoms, 140 k-points, 8 steps) and 2.5 min (40 atoms, 144 k-points, 7 steps) on 16 vCPUs (Intel Xeon).", "r²SCAN single point with band energies, 3 runs (20 atoms, 288 k-points, spin-polarised): from 39 s (bands at 29 k-points) to 52 s (bands at 224 k-points) on 16 vCPUs (Intel Xeon), summing to 2.3 min.", "r²SCAN single point with density of states (20 atoms, 64 k-points, 512-point k-mesh for the density of states, spin-polarised): 34 s on 16 vCPUs (Intel Xeon).", "r²SCAN+SOC single point with density of states (20 atoms, 64 k-points, 512-point k-mesh for the density of states): 2.4 min on 16 vCPUs (Intel Xeon).", "r²SCAN+SOC single point with band energies (20 atoms, 64 k-points, bands at 21 k-points): 34 s on 16 vCPUs (Intel Xeon).", "Together these used 5.8 vCPU-hours."]}}